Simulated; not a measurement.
{"material": "A free film of monoclinic (P2₁/c) HfO2 with (001) faces, 6 layers of cations thick, at its crystal's own lattice, bare", "series": ["A free film of HfO2, about 1.5 nm thick, at its crystal's own lattice, bare. What changes is the phase and its face.", "A free film of a compound in the phase monoclinic (P2₁/c) with (001) faces, 6 layers of cations thick, at its crystal's own lattice, bare. What changes is the compound.", "A free film of monoclinic (P2₁/c) HfO2 with (001) faces, at its crystal's own lattice, bare. What changes is the thickness.", "A free film of monoclinic (P2₁/c) HfO2 with (001) faces, 6 layers of cations thick, bare. What changes is the strain.", "A free film of monoclinic (P2₁/c) HfO2 with (001) faces, 6 layers of cations thick, at its crystal's own lattice, with both faces ended alike. What changes is the ending.", "A free film of monoclinic (P2₁/c) HfO2 with (001) faces, 6 layers of cations thick, at its crystal's own lattice, bare. What changes is the cell, in which a larger one allows more reconstructions.", "A free film of HfO2 with faces that come from the fluorite cube's {100}, 6 layers of cations thick, at its crystal's own lattice, bare. What changes is the phase and its face."], "method": "Plane-wave PAW DFT in VASP 6.6.1, with static nuclei and a 600 eV cutoff, on a neutral periodic film of Hf12O24 with 14 Å of vacuum and a dipole correction. It was cut from the crystal's r²SCAN+rVV10 structure (indexed on a cell of 5.087, 5.183 and 5.249 Å at 90.0°, 99.3° and 90.0°), with a face of 5.087 × 5.183 Å at 90.0°. Energies are on a 2×2 k-mesh that is shifted off Γ. Levels are on a 2×2 one with Γ, which can miss a band's edge, and so are HSE06's energies, as differences from r²SCAN+rVV10's. One-shot HSE06 is HSE06's energy and levels on r²SCAN+rVV10's orbitals, without self-consistency. There is no vibrational energy, substrate or electrode. The learned potential PET-MAD, with an electrostatic term of ours, relaxed 162 arrangements of a face on 1 cut between the layers of cations, with the inside held, and then 10 whole films. It also relaxed 5 starts made from the forms that like films take at another thickness or strain, in a smaller cell or in a like compound. With steps from PET-MAD, r²SCAN+rVV10 relaxed 1 structure. No larger cell was searched, and no other phase unless this film or a like one fell into it. Every atom was free, with no symmetry. The other functionals' values are single points on that structure and on its crystal's. By our own marks, a film keeps its phase if at most a twentieth of its middle layers' bonds break, as few are new, and as vectors they lie within 0.42 Å of the crystal's on average. A bond that moves by over 1.2 Å counts as broken.", "known_errors": ["r²SCAN+rVV10's bare surface energies, as means over Wulff shapes, against 17 measured on oxides, nearly all by calorimetry on powders: 28% off on average (our mark is 25%), and 7 are too large in size; the changes between them are 79% off (mark 50%), and 37 of 49 go the right way. This missed our marks. The measurements disagree too: monoclinic ZrO2 has 3.45 J/m² by its heat of solution (Radha et al., 2009), and 1.93 by that of adsorbing water (Drazin and Castro, 2015).", "r²SCAN+rVV10's shifts of the outer atoms, against 18 from diffraction on TiO2, Al2O3, MgO and ZnO: 64% off on average (our mark is 40%), and 12 are too large in size; 16 of 18 have the right sign. This missed our marks.", "The crystals' ionisation energies in HSE06, one-shot or self-consistent, against 9 from photoemission on oxides and GaN: 7% off on average (our mark is 10%), and 3 are too large in size; the changes between them are 71% off (mark 50%), and 24 of 27 go the right way. This missed our marks.", "A search with twice the effort, from another seed, found a lower form, by over 0.02 J/m², in 0 of 40 bare films that keep their phase. The largest gain was 0.00 J/m², or 0% of their mean surface energy.", "The records give the forms so found, but a film with no such start may have missed as much.", "In PBEsol, Quantum ESPRESSO's energies for each area differ from VASP's by 1.1% on average, in 82 of our bare films.", "On average over the 348 of our bare HfO2 films that had both, one-shot HSE06 differs from self-consistent HSE06 by 0.3% in the energy for each area, +0.05 eV (+0.6%) in the ionisation energy and +0.13 eV (+2.5%) in the gap.", "Another code, our DFT code, with its own PAW files, puts the polar, antipolar and tetragonal crystals' r²SCAN+rVV10 energies over the monoclinic's within 2.1 meV per cation of VASP's, and within 3.5%."], "thickness_at_the_crystal's_density_nm": 1.55, "r²SCAN+rVV10_phase": "Of the 42 bonds that its middle has as cut, it has broken 0, and it has made 0 new. As vectors they lie 0.12 Å from the crystal's. The coordination there is 6.6. So it keeps its phase.", "energies": {"about": "The film's energy over that of its crystal, for the area of its two faces, so it's their mean.", "surface_energy_J_per_m2": {"r²SCAN+rVV10": 2.033, "r²SCAN": 1.767, "PBEsol": 1.699, "LDA": 1.988, "one-shot HSE06": 1.617, "HSE06": 1.612, "spread_as_percent_of_the_main_value": 21}, "the_compound's_usual_phase": "monoclinic (P2₁/c)", "the_film's_energy_over_that_phase's_crystal_meV_per_cation": {"r²SCAN+rVV10": 557.6, "r²SCAN": 484.7, "PBEsol": 466.0, "LDA": 545.2, "one-shot HSE06": 443.3, "HSE06": 442.1}}, "r²SCAN+rVV10_stress": {"about": "The film's stress beyond its crystal's, as the mean of its two faces. It's positive where a face would shrink, and x is along the cell's first axis.", "surface_stress_N_per_m": {"xx": 3.13, "yy": 4.37, "xy": 5.72}}, "levels_eV": {"the_top's_vacuum_over_the_bottom's": {"r²SCAN+rVV10": 0.0, "r²SCAN": 0.0, "PBEsol": 0.0, "LDA": 0.0, "HSE06": 0.0}, "about_the_edges": "Against the vacuum beside each face. The film's own edges are its last filled and first empty levels, wherever in the film they lie. The crystal's edges are those of the bulk, placed by the mean potential at the middle layers' cations, so they leave out surface states and confinement.", "the_film's_own_edges": {"r²SCAN+rVV10": {"top": {"ionisation_energy": 7.4, "electron_affinity": 3.22}, "bottom": {"ionisation_energy": 7.4, "electron_affinity": 3.22}, "gap": 4.18}, "one-shot HSE06": {"top": {"ionisation_energy": 8.17, "electron_affinity": 2.78}, "bottom": {"ionisation_energy": 8.17, "electron_affinity": 2.78}, "gap": 5.39}, "HSE06": {"top": {"ionisation_energy": 8.11, "electron_affinity": 2.85}, "bottom": {"ionisation_energy": 8.11, "electron_affinity": 2.85}, "gap": 5.26}}, "the_crystal's_edges": {"r²SCAN+rVV10": {"top": {"ionisation_energy": 7.78, "electron_affinity": 3.23}, "bottom": {"ionisation_energy": 7.78, "electron_affinity": 3.23}, "gap": 4.55}, "one-shot HSE06": {"top": {"ionisation_energy": 8.52, "electron_affinity": 2.76}, "bottom": {"ionisation_energy": 8.52, "electron_affinity": 2.76}, "gap": 5.76}, "HSE06": {"top": {"ionisation_energy": 8.5, "electron_affinity": 2.84}, "bottom": {"ionisation_energy": 8.5, "electron_affinity": 2.84}, "gap": 5.66}}, "a_triplet's_energy_over_this_state_in_r²SCAN+rVV10": "about 4.6. "}, "r²SCAN+rVV10_structure": {"about": "Coordinations are Hoppe's effective ones, with their weighted bond lengths. An anion's charge is Bader's, with its hydrogens'. A face's anions are those down to 1.2 Å under its outer layer of cations.", "space_group_within_0.05_A": "P-1", "its_cut_leaves_two_like_faces": true, "the_crystal": {"coordination": 6.8, "bond_A": 2.125, "bader_charge_e": 2.65, "anions": ["4 O on 3 cations at 2.08 Å, -1.30 e", "4 O on 4 cations at 2.19 Å, -1.35 e"]}, "layers_of_cations_from_the_top": {"coordination": [4.9, 6.3, 6.6, 6.6, 6.3, 4.9], "bond_A": [2.054, 2.114, 2.121, 2.121, 2.114, 2.054], "bader_charge_e": [2.59, 2.65, 2.65, 2.65, 2.65, 2.59]}, "spacings_between_them_A": [2.631, 2.623, 2.618, 2.623, 2.631], "their_changes_from_the_crystal's_percent": [1.6, 1.3, 1.1, 1.3, 1.6], "each_face's_anions_and_any_foreign_ones_inside": {"top": ["2 O on 2 cations at 2.03 Å, -1.28 e", "1 O on 3 cations at 2.04 Å, -1.27 e", "1 O on 4 cations at 2.23 Å, -1.36 e"], "bottom": ["2 O on 2 cations at 2.03 Å, -1.28 e", "1 O on 3 cations at 2.04 Å, -1.27 e", "1 O on 4 cations at 2.23 Å, -1.36 e"]}, "cell_A": [[5.087, 0.0, 0.0], [0.0, 5.183, 0.0], [0.0, 0.0, 29.2]], "fractional_positions": {"O": "0.3708 0.7077 0.7600; 0.9176 0.1954 0.7485; 0.8537 0.7019 0.7032; 0.4581 0.2524 0.6896; 0.3876 0.7664 0.6721; 0.0036 0.3208 0.6548; 0.9141 0.8184 0.6149; 0.5454 0.2532 0.5959; 0.4554 0.7409 0.5842; 0.0883 0.1774 0.5637; 0.9938 0.6767 0.5260; 0.6293 0.2437 0.5052; 0.5368 0.7561 0.4948; 0.1722 0.3231 0.4740; 0.0777 0.8224 0.4363; 0.7106 0.2589 0.4158; 0.6207 0.7466 0.4041; 0.2520 0.1814 0.3851; 0.1625 0.6790 0.3452; 0.7784 0.2335 0.3279; 0.7080 0.7475 0.3104; 0.3124 0.2980 0.2968; 0.2485 0.8045 0.2515; 0.7954 0.2921 0.2400", "Hf": "0.6113 0.9539 0.7289; 0.1481 0.4656 0.7207; 0.6768 0.5428 0.6412; 0.2356 0.0440 0.6281; 0.7583 0.9562 0.5519; 0.3230 0.4576 0.5378; 0.8431 0.5422 0.4622; 0.4078 0.0436 0.4481; 0.9305 0.9558 0.3719; 0.4892 0.4571 0.3588; 0.0180 0.5343 0.2793; 0.5548 0.0461 0.2711"}}, "run_times": ["a crystal's r²SCAN+rVV10 relaxation in VASP, with steps from PET-MAD (12 atoms): 473 s on 16 vCPUs (AMD EPYC).", "a search of the faces with the learned potential PET-MAD, 2 runs (36 atoms): 132 to 230 s each on 16 vCPUs (AMD EPYC, Intel Xeon).", "a film's r²SCAN+rVV10 relaxation in VASP, with steps from PET-MAD (36 atoms): 607 s on 16 vCPUs (AMD EPYC).", "relaxations with the learned potential PET-MAD (36 atoms): 30 s on 8 vCPUs (AMD EPYC).", "a film's single points in VASP, in r²SCAN+rVV10, r²SCAN, PBEsol and the LDA, with Bader's charges by critic2 (36 atoms): 559 s on 16 vCPUs (AMD EPYC).", "a film's r²SCAN+rVV10 single point in VASP, as a triplet (36 atoms): 934 s on 16 vCPUs (AMD EPYC).", "a film's one-shot HSE06 single point in VASP, after one in r²SCAN+rVV10 (36 atoms): 265 s on 16 vCPUs (AMD EPYC).", "a film's HSE06 single point in VASP, after one in r²SCAN+rVV10 (36 atoms): 1,629 s on 32 vCPUs (Intel Xeon).", "a crystal's single points in VASP, in r²SCAN+rVV10, r²SCAN, PBEsol and the LDA, with Bader's charges by critic2 (12 atoms): 188 s on 8 vCPUs (AMD EPYC).", "a crystal's one-shot HSE06 single point in VASP, after one in r²SCAN+rVV10, 2 runs (12 atoms): 135 to 137 s each on 8 vCPUs (AMD EPYC).", "a crystal's HSE06 single point in VASP, after one in r²SCAN+rVV10 (12 atoms): 495 s on 16 vCPUs (AMD EPYC).", "a crystal's single points in VASP, in r²SCAN+rVV10, r²SCAN, PBEsol and the LDA, with Bader's charges by critic2 (12 atoms): 176 s on 16 vCPUs (AMD EPYC).", "a crystal's HSE06 single point in VASP, after one in r²SCAN+rVV10 (12 atoms): 583 s on 32 vCPUs (AMD EPYC)."]}